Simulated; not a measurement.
{"formula": "MgC2S2O6F6", "space_group": "R-3", "property": "spin–orbit splittings at the band edges", "method": {"name": "r²SCAN with spin–orbit coupling", "program": "dft", "known_error": "In our tests on 11 semiconductors with no atom heavier than tellurium, r²SCAN's split-off energies were typically 5% under the measured ones (in Carrier and Wei, arXiv:cond-mat/0403409), while its gaps are usually too narrow, and its spin splittings have had only one test against measurement (Sakano et al., arXiv:1205.3005)."}, "notes": ["The bands, and so the gap, were made self-consistent with spin–orbit coupling, with no atom moved.", "The crystal has an inversion, which with time reversal keeps every level twofold, so no band's spins are split.", "Coordinates of k are in the reciprocal axes of the conventional cell.", "The remaining notes are on the crystal's structure and ground state.", "The gap in r²SCAN+rVV10 is typically 20 to 30% too narrow, by our tests."], "structure": {"cell": {"a": 4.942, "c": 30.427}, "sites": [["Mg", "3a", 0, 0, 0], ["C", "6c", 0, 0, 0.2211], ["S", "6c", 0, 0, 0.2817], ["O", "18f", 0.0301, 0.4039, 0.3734], ["F", "18f", 0.0294, 0.2671, 0.2066]], "relaxed_in": "r²SCAN+rVV10", "starting_structure": "a calculated one from the Materials Cloud three-dimensional crystals database, as copied in the data set Massive Atomic Diversity"}, "values": {"r²SCAN_gap_without_the_coupling_eV": 7.77, "r²SCAN_gap_with_the_coupling_eV": 7.77, "valence_top_at": "zone-boundary point k = (0, 0.5, 1)", "conduction_bottom_at": "Γ", "valence_spin_splitting_meV": 0, "valence_spin_splitting_coefficient_α_eV_Å": 0, "conduction_spin_splitting_meV": 0, "conduction_spin_splitting_coefficient_α_eV_Å": 0}, "ground_state": {"method": "r²SCAN+rVV10", "program": "dft", "energy_above_hull_meV_per_atom": 144, "magnetic_order": "none"}, "notes_on_the_results": {"notes": ["Without the coupling, neither edge is a threefold level that lies clear of the other bands, so no split-off energy is given."]}, "run_times": {"this_property": ["r²SCAN single point (17 atoms, 49 k-points): 7 s on 4 vCPUs (AMD EPYC).", "r²SCAN single point (17 atoms, 242 k-points): 6 s on 16 vCPUs (AMD EPYC).", "r²SCAN single point with band energies (17 atoms, 49 k-points, bands at 69 k-points): 6 s on 16 vCPUs (AMD EPYC).", "r²SCAN single point with band energies (17 atoms, 49 k-points, bands at 10 k-points): 8 s on 4 vCPUs (AMD EPYC).", "r²SCAN+SOC single point with band energies (17 atoms, 49 k-points, with a search for the band edges over many further k-points): 12 s on 16 vCPUs (AMD EPYC).", "Together these used 7.4 vCPU-minutes."]}}